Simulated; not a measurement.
{"formula": "LiAc3Cr2O9", "space_group": "C2", "property": "refractive index and optical absorption", "method": {"name": "r²SCAN+U by independent particles, moved to HSE06's gap, without excitons, local fields, phonons or spin–orbit coupling", "program": "dft", "known_error": "We have no test on magnets, and in our tests on 54 other crystals with direct gaps over 1.2 eV, it missed the refractive index measured below the gap by 3% on average."}, "notes": ["The onsets share the error of HSE06's gap. In our tests on 44 magnetic insulators of 3d metals, HSE06 missed the measured gap, mostly an edge of absorption, by 0.7 eV on average, and was usually too wide.", "The remaining notes are on the crystal's structure and ground state.", "r²SCAN+U can choose the wrong magnetic order, or give one to a crystal that really has none.", "With a U, an order of the d orbitals can distort a crystal far more than it really does."], "caution": "Some of these results are doubtful; see the notes after them.", "values": {"refractive_index_at_long_wavelengths": 2.26, "electronic_permittivity": 5.12, "refractive_index_at_589_nm": 2.4, "refractive_index_at_589_nm_by_polarisation": {"at 42° from c": 2.31, "along b": 2.31, "at 43° from a": 2.57}, "birefringence_at_long_wavelengths": 0.141, "birefringence_at_589_nm": 0.26, "abbe_number": null, "onset_of_direct_absorption_at_1_per_μm_eV": 2.65, "onset_above_band_gap_eV": 0.05, "onset_of_direct_absorption_at_10_per_μm_eV": 2.76, "direct_absorption_at_589_nm_per_μm": 0, "efficiency_of_an_ideal_solar_cell_0.5_μm_thick_by_direct_absorption_percent": 7.8}, "structure": {"cell": {"a": 9.53, "b": 5.569, "c": 6.799, "beta": 90.92}, "sites": [["Li", "2a", 0, 0, 0], ["Cr", "4c", 0.1685, 0.5007, 0.6728], ["Ac", "2b", 0, 0.9976, 0.5], ["Ac", "4c", 0.1656, 0.5054, 0.1595], ["O", "2b", 0, 0.4964, 0.5], ["O", "4c", 0.0869, 0.27, 0.8243], ["O", "4c", 0.0885, 0.748, 0.826], ["O", "4c", 0.172, 0.012, 0.1794], ["O", "4c", 0.2453, 0.7381, 0.4917]], "relaxed_in": "r²SCAN+U (U = 1 eV on Cr)", "starting_structure": "a calculated one from the Alexandria database"}, "ground_state": {"method": "r²SCAN+U", "program": "dft", "energy_above_hull_meV_per_atom": 0, "magnetic_order": "antiferromagnetic"}, "notes_on_the_results": {"notes": ["Every transition is moved up by 1.64 eV, which makes the least direct gap 2.62 eV, as in HSE06. That is also its band gap, to within 0.02 eV.", "The transition across r²SCAN+U's least direct gap is forbidden or nearly so: its Kane energy 2|p|²/m is under 0.01 eV. No transition at that point up to 3.0 eV higher has a mean Kane energy of 1 eV.", "Some polarisation reaches 1 per μm at 2.63 eV, and at 2.72 eV all of them do, a spread of 0.08 eV. The first polarisation lies at 45° from a and the last at 44° from c, 90° apart.", "Up to 10 eV, the mean ε₂, smoothed by 0.1 eV, has peaks of 4.0 at 2.9 eV, 2.0 at 4.3 eV and 4.9 at 6.6 eV.", "The mean index rises by 0.2438 from 656 to 486 nm, for an Abbe number of 5.7, which doesn't count, since the crystal absorbs at or near those wavelengths.", "Sunlight (AM1.5G) offers 5.0 mA/cm² above the band gap of 2.60 eV, of which a film 500 nm thick on a mirror, with no reflection at its front, absorbs 3.7. With only the radiative loss of a perfect absorber with that gap, a film's efficiency would be 7.8%. That is as uncertain as the absorption near the edge.", "The shift exceeds the gap that it corrects, so the strength of the absorption near the edge is uncertain. Where that absorption is strong, the index is uncertain too, even at long wavelengths. In a magnet one shift for all transitions is crude, and those within an ion's own shell, which colour many such crystals, are missing.", "The remaining notes are on the crystal's structure and ground state.", "The crystal's relaxation began in space group P-3m1 with 15 atoms in the primitive cell, and didn't keep that symmetry.", "In our tests on oxides of tetravalent or pentavalent Cr, so narrow a gap in r²SCAN with a U was typically a quarter of HSE06's. So it may be several times too narrow, though the only one that we could set against measurement was too wide."]}, "run_times": {"this_property": ["HSE06 single point with band energies (30 atoms, 12 k-points, bands at 3 k-points, spin-polarised): 88 s on 32 vCPUs (AMD EPYC).", "r²SCAN+U single point with independent-particle optics, 2 runs (30 atoms, 144 k-points, spin-polarised): 3.3 min (1 k-point for the optics, 130 empty bands) and 2.2 h (174 empty bands, k·p interpolation between the k-points) on 16 vCPUs (AMD EPYC).", "Together these used 38 vCPU-hours."]}}